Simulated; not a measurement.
{"formula": "Sr3LaV2O8", "space_group": "Amm2", "property": "band gap", "method": {"name": "HSE06, without phonons or spin–orbit coupling", "program": "dft", "known_error": "In our tests on seven magnetic oxides of Ti or V, HSE06's gap was 0.9 to 2.2 eV wider than the measured one."}, "notes": ["Whether the gap is direct is judged in the zone of the magnetic cell, which is twice as large as the crystal's primitive cell and folds its bands.", "HSE06 can hold up moments and open a false gap in a compound that is really a metal, as many with one d electron or a mixed valence are.", "The remaining notes are on the crystal's structure and ground state.", "r²SCAN+U can choose the wrong magnetic order, or give one to a crystal that really has none."], "caution": "The crystal's structure or ground state is in some doubt; see the notes after the results.", "values": {"band_gap_eV": 1.76, "gap_type": "direct", "least_direct_gap_eV": 1.76, "sizes_of_the_largest_moments_within_atomic_spheres_μB": {"V": 1.41}}, "structure": {"cell": {"a": 5.45, "b": 5.446, "c": 12.6}, "sites": [["Sr", "2a", 0, 0, 0.0011], ["Sr", "2a", 0, 0, 0.288], ["Sr", "2b", 0.5, 0, 0.5], ["La", "2b", 0.5, 0, 0.7873], ["V", "2a", 0, 0, 0.6396], ["V", "2b", 0.5, 0, 0.1441], ["O", "2a", 0, 0, 0.4891], ["O", "2a", 0, 0, 0.8035], ["O", "2b", 0.5, 0, 0.3083], ["O", "2b", 0.5, 0, 0.9719], ["O", "8f", 0.2516, 0.2475, 0.6458]], "relaxed_in": "r²SCAN+U (U = 1 eV on V)", "starting_structure": "a guess, made by putting other elements into another crystal's structure, and relaxing or resizing it with learned potentials"}, "ground_state": {"method": "r²SCAN+U", "program": "dft", "energy_above_hull_meV_per_atom": 0, "band_gap_eV": 0.68, "magnetic_order": "antiferromagnetic", "kind_of_order_is_decided_in_this_method": false}, "notes_on_the_results": {"notes": ["The remaining notes are on the crystal's structure and ground state.", "The magnetic order is undecided, since the lowest states are too close to rank with confidence.", "The gap depends on the order: in r²SCAN+U and on the same k-points, another state, with a net moment of 3.0 μB per formula unit, has a gap that is 0.17 eV narrower."]}, "run_times": {"this_property": ["HSE06 single point with band energies (28 atoms, 18 k-points, bands at 9 k-points, spin-polarised): 3.2 min on 16 vCPUs (AMD EPYC)."]}}